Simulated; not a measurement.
{"formula": "C7H5Cl5OTi", "space_group": "P-1", "property": "effective masses", "method": {"name": "r²SCAN+rVV10 without spin–orbit coupling or phonons, as the bare bands' conductivity masses, averaged over each edge's carriers at 300 K", "program": "The DFT code and BoltzTraP2 26.3.1"}, "notes": ["A carrier's mass is the harmonic mean over directions.", "The distance to the next band is the least at one k-point, among the states within 0.1 eV of the edge.", "Coordinates of k are in the reciprocal axes of the conventional cell.", "The remaining notes are on the crystal's structure and ground state.", "In a crystal of molecules, the gap in r²SCAN+rVV10 was typically 35 to 45% narrower than by G₀W₀ in our tests."], "values": {"electron_mass_mₑ": 9.6, "electron_masses_by_direction_mₑ": {"at 25° from b": 4.9, "at 18° from the normal to the bc plane": 13, "at 14° from c": 34}, "electron_density_of_states_mass_mₑ": 10, "effective_density_of_conduction_states_at_300_K_per_cm3": 8.1e+20, "conduction_bottom_at": "near k = (0.04, 0.33, 0.06)", "distance_to_the_next_conduction_band_eV": 0.0, "hole_mass_mₑ": 9.2, "hole_masses_by_direction_mₑ": {"at 24° from [11−1]": 5.6, "at 12° from [1−1−1]": 8.8, "at 12° from [1−11]": 29}, "hole_density_of_states_mass_mₑ": 8.5, "effective_density_of_valence_states_at_300_K_per_cm3": 6.2e+20, "valence_top_at": "zone-boundary point k = (0, 0.5, 0.5)", "distance_to_the_next_valence_band_eV": 0.04}, "structure": {"cell": {"a": 8.116, "b": 8.806, "c": 9.329, "alpha": 64.35, "beta": 77.73, "gamma": 72.7}, "sites": [["Ti", "2i", 0.0541, 0.3137, 0.4308], ["H", "2i", 0.1226, 0.7421, 0.0618], ["H", "2i", 0.1557, 1.0139, 0.829], ["H", "2i", 0.2978, 0.1255, 0.1283], ["H", "2i", 0.3296, 0.3961, 0.8953], ["H", "2i", 0.4457, 0.0798, 0.7364], ["C", "2i", 0.2484, 0.7726, 0.0187], ["C", "2i", 0.2675, 0.9243, 0.8898], ["C", "2i", 0.3631, 0.5041, 0.2364], ["C", "2i", 0.3938, 0.657, 0.0976], ["C", "2i", 0.4243, 0.1547, 0.086], ["C", "2i", 0.4309, 0.9608, 0.8377], ["C", "2i", 0.4418, 0.3063, 0.9556], ["O", "2i", 0.2227, 0.4647, 0.2733], ["Cl", "2i", 0.0278, 0.6891, 0.7817], ["Cl", "2i", 0.143, 0.392, 0.6253], ["Cl", "2i", 0.1457, 0.8068, 0.3841], ["Cl", "2i", 0.2705, 0.0814, 0.4854], ["Cl", "2i", 0.4688, 0.6232, 0.6454]], "relaxed_in": "r²SCAN+rVV10", "starting_structure": "a measured one from the Crystallography Open Database"}, "ground_state": {"method": "r²SCAN+rVV10", "program": "dft", "energy_above_hull_meV_per_atom": 150, "magnetic_order": "none"}, "notes_on_the_results": {"notes": ["The conduction band comes within 0.02 eV of its bottom at the zone-boundary point k = (0, 0.5, 0.5) too."], "on_the_method": {"known_error": "We have no test on crystals of molecules or on bands as narrow as its electrons' and holes', whose masses depend strongly on the functional, and whose real carriers often hop as small polarons."}}, "run_times": {"this_property": ["r²SCAN+rVV10 single point with band energies, 6 runs (38 atoms, 3×3×3 k-mesh): from 11 s (bands at 2 k-points) to 51 s (bands at 320 k-points) on 16 vCPUs (AMD EPYC), summing to 3.1 min.", "BoltzTraP2, band interpolation and Boltzmann transport (38 atoms, 10 bands, 411 irreducible k-points): 6 s on 4 vCPUs (AMD EPYC).", "Together these used 51 vCPU-minutes."]}}